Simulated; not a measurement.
{"subject": "A step of wet etching: the Si–O bond of Si(OSiH₃)(OH)₂–OSiH₃, attacked in water by water, helped by acetic acid, with 3 further water molecules", "context": "The cluster is a free molecule that stands for one site of SiO₂, with no lattice to hold it. The etchant is met in etchants and developers with acetic acid. Clusters and etchants are crossed systematically, so this needn't be a workable etch, and one step's rate isn't a film's etch rate.", "cluster_smiles": "O[Si:1](O)(O[SiH3])[O:2][SiH3]", "etchant_smiles": "[OH2:3].CC(O)=O", "numbered_atoms": "1 is the centre, 2 leaves it, and 3 or an atom like it attacks. Protons on N, O, S and halogens are free to move, so the names are of the starting forms.", "total_charge": 0, "method": {"search": "A learned potential (OrbMol-v2), with a correction for the solvent that we fitted to DFT, searched at random for the complexes, intermediates and saddles, with protons passing directly or by way of the other molecules. It kept only paths on which the named etchant breaks the named bond, though a water may bind the centre too, and which leave the cluster's other bonds whole. So an attack by another of the molecules, on another bond or on a capping group may be faster. Most of that search ran on a quicker network that we taught to copy the potential, which then refined the lowest. All structures are closed shells, so no path by way of radicals, or of the solid's own electrons and holes, was searched.", "structures_and_vibrations": "B3LYP-D4 in PySCF, in a C-PCM continuum of water with SMD's radii (but at least 2 Å for metals), then converged the lowest candidates, followed each saddle downhill to both its ends by relaxations in short steps, and gave the vibrations, by differences of its forces. Its basis is def2-SVP on H to F, and def2-TZVP on heavier atoms without the main groups' f functions, with diffuse functions on N, chalcogens and halogens. Every structure, vibration and energy here is from DFT or beyond. ", "energies": "Final energies are single points by PySCF, in the def2-TZVPD basis with density fitting, in SMD's continuum of water at 25 °C, with SMD18's radii for Br and I and at least 2 Å for each metal. Elements past Kr have def2's scalar-relativistic core potentials, and there is no other relativity, no spin–orbit coupling and no counterpoise correction. The second continuum is C-PCM, with 1.2 times the van der Waals radii (1.32 Å for H, and at least 2.4 Å for metals) and no surface tensions. The values in a vacuum are on the same structures. There most ions with two or more negative charges don't bind their last electrons, which only the basis holds in. CCSD(T) is a composite estimate of its basis limit in a vacuum, with ωB97M-V's solvation energy added: Hartree–Fock in quadruple zeta, MP2's correlation extrapolated from triple and quadruple zeta (both by PySCF), and Psi4's DLPNO-CCSD(T) less its local MP2 in triple zeta, with its normal cut-offs, but for a tight one on pairs and looser ones on triples. The bases are jun-cc-pV(n+d)Z for H, B to F and Al to Cl, cc-pwCVnZ for the d block, and aug-cc-pwCVnZ less its highest diffuse shell for the heavier p block, with core potentials from Cu on. The d block's outer cores and the heavier p block's d shells are correlated, and other cores are frozen. On 14 small reactions of ours, the local approximation was 0.014 eV (0.6% of their mean size) from canonical CCSD(T) on average, and at most 0.04 eV (3%), and bound every complex a little too weakly.", "charges_and_bond_orders": "Charges, Wiberg's bond orders (both in intrinsic atomic orbitals) and frontier levels are ωB97M-V's in SMD. Atoms are numbered by their lines in that point's own structure, and angles are in degrees.", "free_energies": "A free energy adds to each method's energy the zero-point and thermal terms of a rigid rotor and harmonic oscillator, with Grimme's free-rotor entropy for soft modes, at 1 mol/L. Each state is the lowest arrangement that was found for it, with no symmetry number or entropy of conformers, so values are for one bond. Changes of conformer and of hydrogen bonds, the moves of protons away from an intermediate's centre or within the reactants' and products' complexes, and a metal's uptake of water are all taken to be fast.", "barriers_and_rates": "The barrier is the largest rise in free energy along the path, from the separate reactants, their complex, or any intermediate that is reached before that rise's top. B3LYP-D4, with estimated thermal terms, judges which minima off the path are so reached. But where such a minimum seemed deep enough to raise the barrier, and its way in lay within about 30 kJ/mol of that top, ωB97M-V at 25 °C settles it for all methods. Every method's barrier is along the path that is lowest by ωB97M-V, which needn't be its own lowest. Rates are Eyring's, with no tunnelling or recrossing. The continuum is that of pure water at 25 °C at every temperature, which is a rough stand-in for a hot or concentrated bath, and its own entropy is counted in the energy. Bringing molecules together costs a gas's entropy here, so a barrier from the separate reactants probably grows too fast with temperature, by roughly 15 kJ/mol in 100 K, and these rates give no reliable activation energy."}, "known_errors": "These calculations missed their check against measurements, in every method. On 31 measured rates of molecules in water, ωB97M-V's barriers are 13 kJ/mol (17%) off on average, which is over a hundredfold in rate. It orders 49 of 53 clearly different pairs of molecules' rates rightly, but its differences are about as far off as the measured ones are large. Against 19 etch rates of Si, Ge and their compounds, each taken as one site's barrier, it's 27 kJ/mol (30%) off, and orders only 16 of 21 clear pairs rightly, so it doesn't predict selectivities. Its 22 activation energies are 30 kJ/mol (51%) too low on average. No molecule tested an oxidation, fluoride's attack on Si, or any bond of Si or Ge but Si–O, and nothing tested HfO₂, ZrO₂, a low-k film or any III–V compound but AlN. For Si–O bonds, ωB97M-V's barriers are 13 kJ/mol (19%) too high on average for four methylsiloxanes with H₃O⁺ and OH⁻, but 30 (30%) too low against six etch rates of silica. Water's own path also runs in such a bath, so a barrier above water's doesn't mean that this etchant slows the step. In our own tests, three new searches in place of the one, with an earlier and less thorough way of following them up, moved 102 barriers by 4 kJ/mol (6%) on average, 13 of them by over 10, and by at most 26. Converging and vibrating the structures again in a triple-zeta basis on every atom moved 21 smaller cases' barriers by 1.2 kJ/mol (1.4%) on average, and by at most 4. The forces leave out the grid's response. Adding it, on a finer grid, moved 34 structures' free energies by 0.3 kJ/mol on average (0.4% of a typical barrier), and by at most 3.", "separate_reactants": {"about": "The zero of every level is the cluster alone at 1 mol/L, and the etchant together with its waters at 1 mol/L, each in the continuum. The etchant's waters are arranged as in a further search, for forms with fewer hydrogen bonds, whose softer vibrations lower the free energy. ", "cluster": {"centre": "Si2", "centre's_charge": 1.96, "centre's_neighbours": [{"atoms": "Si2–O6", "group": "O(Si), which leaves", "length_ang": 1.619, "bond_order": 0.73, "charge": -1.02, "hydrogen_bonds_accepted": 0}, {"atoms": "Si2–O1", "group": "OH", "length_ang": 1.633, "bond_order": 0.76, "charge": -0.91, "hydrogen_bonds_accepted": 0, "angle_from_the_leaving_atom": 105}, {"atoms": "Si2–O3", "group": "OH", "length_ang": 1.636, "bond_order": 0.75, "charge": -0.91, "hydrogen_bonds_accepted": 0, "angle_from_the_leaving_atom": 112}, {"atoms": "Si2–O4", "group": "O(Si)", "length_ang": 1.619, "bond_order": 0.72, "charge": -1.02, "hydrogen_bonds_accepted": 0, "angle_from_the_leaving_atom": 111}], "highest_filled_eV": -11.099, "lowest_empty_eV": 0.637, "imaginary_modes_counted_as_real_per_cm": ["16i"]}, "etchant_with_its_waters": {"molecules": "C₂H₄O₂ + 4 H₂O", "highest_filled_eV": -10.804, "imaginary_modes_counted_as_real_per_cm": ["11i"]}}, "mechanism": "associative: the centre takes a new group, and the bond breaks afterwards", "lowest_path_found": [{"point": "the reactants' complex", "molecules": "Si₃H₈O₄ + C₂H₄O₂ + 4 H₂O", "free_energy_at_25_C_kJ_per_mol": {"ωB97M-V": 20.2, "PBE0-D3(BJ)": 13.9, "r²SCAN-D4": 12.8, "LC-ωPBE-D3(BJ)": 21.2, "ωB97M-V in C-PCM": 20.6}, "energy_without_thermal_terms_by_ωB97M-V_kJ_per_mol": -54.0, "centre": "Si2", "centre's_charge": 1.94, "centre's_neighbours": [{"atoms": "Si2–O6", "group": "O(Si), which leaves", "length_ang": 1.616, "bond_order": 0.74, "charge": -1.01, "hydrogen_bonds_accepted": 0}, {"atoms": "Si2–O1", "group": "OH", "length_ang": 1.639, "bond_order": 0.73, "charge": -0.9, "hydrogen_bonds_accepted": 1, "angle_from_the_leaving_atom": 107}, {"atoms": "Si2–O3", "group": "OH", "length_ang": 1.634, "bond_order": 0.75, "charge": -0.91, "hydrogen_bonds_accepted": 1, "angle_from_the_leaving_atom": 112}, {"atoms": "Si2–O4", "group": "O(Si)", "length_ang": 1.618, "bond_order": 0.74, "charge": -1.01, "hydrogen_bonds_accepted": 0, "angle_from_the_leaving_atom": 109}]}, {"point": "saddle 1", "what": "Between the two ends of its descents, Si2–O13 forms.", "unstable_mode_per_cm": "107i", "that_mode_mostly_changes": ["Si2–O13"], "free_energy_at_25_C_kJ_per_mol": {"ωB97M-V": 65.4, "PBE0-D3(BJ)": 67.6, "r²SCAN-D4": 63.5, "LC-ωPBE-D3(BJ)": 69.8, "ωB97M-V in C-PCM": 65.7}, "energy_without_thermal_terms_by_ωB97M-V_kJ_per_mol": -20.4, "centre": "Si2", "centre's_charge": 1.89, "centre's_neighbours": [{"atoms": "Si2–O6", "group": "O(Si), which leaves", "length_ang": 1.704, "bond_order": 0.6, "charge": -1.0, "hydrogen_bonds_accepted": 1}, {"atoms": "Si2–O1", "group": "OH", "length_ang": 1.654, "bond_order": 0.72, "charge": -0.87, "hydrogen_bonds_accepted": 1, "angle_from_the_leaving_atom": 96}, {"atoms": "Si2–O3", "group": "OH", "length_ang": 1.642, "bond_order": 0.75, "charge": -0.89, "hydrogen_bonds_accepted": 1, "angle_from_the_leaving_atom": 100}, {"atoms": "Si2–O4", "group": "O(Si)", "length_ang": 1.635, "bond_order": 0.71, "charge": -1.01, "hydrogen_bonds_accepted": 0, "angle_from_the_leaving_atom": 100}, {"atoms": "Si2–O13", "group": "OH₂", "length_ang": 2.241, "bond_order": 0.23, "charge": -0.73, "hydrogen_bonds_accepted": 0, "angle_from_the_leaving_atom": 177}]}, {"point": "intermediate 1", "what": "an adduct", "molecules": "Si₃H₁₀O₅ + C₂H₄O₂ + 3 H₂O", "free_energy_at_25_C_kJ_per_mol": {"ωB97M-V": 55.9, "PBE0-D3(BJ)": 59.2, "r²SCAN-D4": 51.5, "LC-ωPBE-D3(BJ)": 61.1, "ωB97M-V in C-PCM": 55.3}, "energy_without_thermal_terms_by_ωB97M-V_kJ_per_mol": -28.4, "centre": "Si2", "centre's_charge": 1.87, "centre's_neighbours": [{"atoms": "Si2–O6", "group": "O(Si), which leaves", "length_ang": 1.663, "bond_order": 0.67, "charge": -1.03, "hydrogen_bonds_accepted": 0}, {"atoms": "Si2–O1", "group": "OH", "length_ang": 1.649, "bond_order": 0.75, "charge": -0.92, "hydrogen_bonds_accepted": 0, "angle_from_the_leaving_atom": 121}, {"atoms": "Si2–O3", "group": "OH", "length_ang": 1.68, "bond_order": 0.68, "charge": -0.88, "hydrogen_bonds_accepted": 1, "angle_from_the_leaving_atom": 117}, {"atoms": "Si2–O4", "group": "O(Si)", "length_ang": 1.715, "bond_order": 0.59, "charge": -1.03, "hydrogen_bonds_accepted": 0, "angle_from_the_leaving_atom": 95}, {"atoms": "Si2–O15", "group": "OH₂", "length_ang": 1.984, "bond_order": 0.35, "charge": -0.7, "hydrogen_bonds_accepted": 0, "angle_from_the_leaving_atom": 83}]}, {"point": "saddle 2", "what": "Between the two ends of its descents, H29 moves from O13 to O11.", "unstable_mode_per_cm": "675i", "that_mode_mostly_changes": ["O13–H29", "O11–H29"], "free_energy_at_25_C_kJ_per_mol": {"ωB97M-V": 85.7, "PBE0-D3(BJ)": 76.2, "r²SCAN-D4": 65.5, "LC-ωPBE-D3(BJ)": 82.6, "ωB97M-V in C-PCM": 92.6}, "energy_without_thermal_terms_by_ωB97M-V_kJ_per_mol": 3.0, "note": "By ωB97M-V, with the thermal terms, it lies under a neighbouring minimum, and so is no barrier from that side.", "centre": "Si2", "centre's_charge": 1.86, "centre's_neighbours": [{"atoms": "Si2–O6", "group": "O(Si), which leaves", "length_ang": 1.729, "bond_order": 0.59, "charge": -1.04, "hydrogen_bonds_accepted": 0}, {"atoms": "Si2–O1", "group": "OH", "length_ang": 1.681, "bond_order": 0.67, "charge": -0.86, "hydrogen_bonds_accepted": 1, "angle_from_the_leaving_atom": 91}, {"atoms": "Si2–O3", "group": "OH", "length_ang": 1.675, "bond_order": 0.72, "charge": -0.91, "hydrogen_bonds_accepted": 0, "angle_from_the_leaving_atom": 94}, {"atoms": "Si2–O4", "group": "O(Si)", "length_ang": 1.689, "bond_order": 0.62, "charge": -1.01, "hydrogen_bonds_accepted": 1, "angle_from_the_leaving_atom": 93}, {"atoms": "Si2–O13", "group": "OH₂", "length_ang": 1.867, "bond_order": 0.44, "charge": -0.78, "hydrogen_bonds_accepted": 0, "angle_from_the_leaving_atom": 178}], "other_changing_bonds": [{"atoms": "O11–H29", "length_ang": 1.214, "bond_order": 0.41}, {"atoms": "O13–H29", "length_ang": 1.202, "bond_order": 0.42}]}, {"point": "intermediate 2", "what": "an adduct", "molecules": "Si₃H₉O₅⁻ + C₂H₄O₂ + H₃O⁺ + 2 H₂O", "free_energy_at_25_C_kJ_per_mol": {"ωB97M-V": 86.0, "PBE0-D3(BJ)": 79.5, "r²SCAN-D4": 69.6, "LC-ωPBE-D3(BJ)": 85.6, "ωB97M-V in C-PCM": 89.3}, "energy_without_thermal_terms_by_ωB97M-V_kJ_per_mol": -2.8, "centre": "Si2", "centre's_charge": 1.86, "centre's_neighbours": [{"atoms": "Si2–O6", "group": "O(Si), which leaves", "length_ang": 1.779, "bond_order": 0.53, "charge": -1.01, "hydrogen_bonds_accepted": 1}, {"atoms": "Si2–O1", "group": "OH", "length_ang": 1.692, "bond_order": 0.65, "charge": -0.84, "hydrogen_bonds_accepted": 1, "angle_from_the_leaving_atom": 89}, {"atoms": "Si2–O3", "group": "OH", "length_ang": 1.681, "bond_order": 0.71, "charge": -0.92, "hydrogen_bonds_accepted": 0, "angle_from_the_leaving_atom": 91}, {"atoms": "Si2–O4", "group": "O(Si)", "length_ang": 1.677, "bond_order": 0.64, "charge": -1.02, "hydrogen_bonds_accepted": 0, "angle_from_the_leaving_atom": 90}, {"atoms": "Si2–O13", "group": "OH", "length_ang": 1.796, "bond_order": 0.52, "charge": -0.86, "hydrogen_bonds_accepted": 1, "angle_from_the_leaving_atom": 177}], "imaginary_modes_counted_as_real_per_cm": ["36i"]}, {"point": "saddle 3", "what": "Between the two ends of its descents, H30 moves from O8 to O6.", "unstable_mode_per_cm": "542i", "that_mode_mostly_changes": ["O8–H30", "O6–H30"], "free_energy_at_25_C_kJ_per_mol": {"ωB97M-V": 81.7, "PBE0-D3(BJ)": 75.2, "r²SCAN-D4": 67.0, "LC-ωPBE-D3(BJ)": 79.9, "ωB97M-V in C-PCM": 80.1}, "energy_without_thermal_terms_by_ωB97M-V_kJ_per_mol": 0.7, "note": "By ωB97M-V, with the thermal terms, it lies under a neighbouring minimum, and so is no barrier from that side.", "centre": "Si2", "centre's_charge": 1.87, "centre's_neighbours": [{"atoms": "Si2–O6", "group": "OH(Si), which leaves", "length_ang": 1.852, "bond_order": 0.44, "charge": -0.9, "hydrogen_bonds_accepted": 0}, {"atoms": "Si2–O1", "group": "OH", "length_ang": 1.664, "bond_order": 0.71, "charge": -0.89, "hydrogen_bonds_accepted": 1, "angle_from_the_leaving_atom": 88}, {"atoms": "Si2–O3", "group": "OH", "length_ang": 1.684, "bond_order": 0.69, "charge": -0.87, "hydrogen_bonds_accepted": 1, "angle_from_the_leaving_atom": 87}, {"atoms": "Si2–O4", "group": "O(Si)", "length_ang": 1.671, "bond_order": 0.65, "charge": -1.01, "hydrogen_bonds_accepted": 0, "angle_from_the_leaving_atom": 86}, {"atoms": "Si2–O13", "group": "OH", "length_ang": 1.773, "bond_order": 0.56, "charge": -0.86, "hydrogen_bonds_accepted": 1, "angle_from_the_leaving_atom": 180}], "other_changing_bonds": [{"atoms": "O6–H30", "length_ang": 1.198, "bond_order": 0.42}, {"atoms": "O8–H30", "length_ang": 1.219, "bond_order": 0.41}]}, {"point": "intermediate 3", "what": "an adduct", "molecules": "Si₃H₁₀O₅ + C₂H₄O₂ + 3 H₂O", "free_energy_at_25_C_kJ_per_mol": {"ωB97M-V": 81.7, "PBE0-D3(BJ)": 79.3, "r²SCAN-D4": 73.7, "LC-ωPBE-D3(BJ)": 82.3, "ωB97M-V in C-PCM": 78.6}, "energy_without_thermal_terms_by_ωB97M-V_kJ_per_mol": -4.6, "centre": "Si2", "centre's_charge": 1.88, "centre's_neighbours": [{"atoms": "Si2–O6", "group": "OH(Si), which leaves", "length_ang": 1.923, "bond_order": 0.38, "charge": -0.84, "hydrogen_bonds_accepted": 0}, {"atoms": "Si2–O1", "group": "OH", "length_ang": 1.656, "bond_order": 0.72, "charge": -0.89, "hydrogen_bonds_accepted": 1, "angle_from_the_leaving_atom": 87}, {"atoms": "Si2–O3", "group": "OH", "length_ang": 1.675, "bond_order": 0.7, "charge": -0.87, "hydrogen_bonds_accepted": 1, "angle_from_the_leaving_atom": 85}, {"atoms": "Si2–O4", "group": "O(Si)", "length_ang": 1.663, "bond_order": 0.65, "charge": -1.01, "hydrogen_bonds_accepted": 0, "angle_from_the_leaving_atom": 83}, {"atoms": "Si2–O13", "group": "OH", "length_ang": 1.75, "bond_order": 0.58, "charge": -0.87, "hydrogen_bonds_accepted": 1, "angle_from_the_leaving_atom": 179}]}, {"point": "saddle 4", "what": "Between the two ends of its descents, Si2–O6 breaks.", "unstable_mode_per_cm": "140i", "that_mode_mostly_changes": ["Si2–O6"], "free_energy_at_25_C_kJ_per_mol": {"ωB97M-V": 80.8, "PBE0-D3(BJ)": 81.7, "r²SCAN-D4": 76.6, "LC-ωPBE-D3(BJ)": 85.4, "ωB97M-V in C-PCM": 77.4}, "energy_without_thermal_terms_by_ωB97M-V_kJ_per_mol": 1.5, "note": "By ωB97M-V, with the thermal terms, it lies under a neighbouring minimum, and so is no barrier from that side.", "centre": "Si2", "centre's_charge": 1.91, "centre's_neighbours": [{"atoms": "Si2–O6", "group": "OH(Si), which leaves", "length_ang": 2.298, "bond_order": 0.2, "charge": -0.87, "hydrogen_bonds_accepted": 0}, {"atoms": "Si2–O1", "group": "OH", "length_ang": 1.637, "bond_order": 0.75, "charge": -0.89, "hydrogen_bonds_accepted": 1, "angle_from_the_leaving_atom": 81}, {"atoms": "Si2–O3", "group": "OH", "length_ang": 1.655, "bond_order": 0.72, "charge": -0.87, "hydrogen_bonds_accepted": 1, "angle_from_the_leaving_atom": 80}, {"atoms": "Si2–O4", "group": "O(Si)", "length_ang": 1.637, "bond_order": 0.69, "charge": -1.01, "hydrogen_bonds_accepted": 0, "angle_from_the_leaving_atom": 78}, {"atoms": "Si2–O13", "group": "OH", "length_ang": 1.7, "bond_order": 0.64, "charge": -0.87, "hydrogen_bonds_accepted": 1, "angle_from_the_leaving_atom": 179}]}, {"point": "the products' complex", "molecules": "Si₂H₆O₄ + C₂H₄O₂ + SiH₄O + 3 H₂O", "free_energy_at_25_C_kJ_per_mol": {"ωB97M-V": 37.7, "PBE0-D3(BJ)": 31.7, "r²SCAN-D4": 30.0, "LC-ωPBE-D3(BJ)": 39.2, "ωB97M-V in C-PCM": 37.5}, "energy_without_thermal_terms_by_ωB97M-V_kJ_per_mol": -42.0, "centre": "Si2", "centre's_charge": 1.95, "centre's_neighbours": [{"atoms": "Si2–O6", "group": "OH(Si), which leaves", "length_ang": 3.575, "bond_order": 0, "charge": -0.9, "hydrogen_bonds_accepted": 1}, {"atoms": "Si2–O1", "group": "OH", "length_ang": 1.634, "bond_order": 0.76, "charge": -0.91, "hydrogen_bonds_accepted": 0}, {"atoms": "Si2–O3", "group": "OH", "length_ang": 1.634, "bond_order": 0.75, "charge": -0.91, "hydrogen_bonds_accepted": 1}, {"atoms": "Si2–O4", "group": "O(Si)", "length_ang": 1.621, "bond_order": 0.73, "charge": -1.02, "hydrogen_bonds_accepted": 0}, {"atoms": "Si2–O13", "group": "OH", "length_ang": 1.634, "bond_order": 0.73, "charge": -0.9, "hydrogen_bonds_accepted": 1}]}], "barrier": {"at_25_C_kJ_per_mol": {"ωB97M-V": 86.0, "PBE0-D3(BJ)": 81.7, "r²SCAN-D4": 76.6, "LC-ωPBE-D3(BJ)": 85.6, "ωB97M-V in C-PCM": 92.6}, "range_over_the_methods_kJ_per_mol": 16.0, "that_range_as_percent_of_ωB97M-V's_barrier": 19, "by_ωB97M-V_it_runs": "from the separate reactants to intermediate 2", "its_parts_by_ωB97M-V_kJ_per_mol": {"energy_in_a_vacuum": -20.6, "the_continuum": 17.8, "zero_point_energy": 18.4, "thermal_enthalpy": -9.8, "minus_T_times_entropy": 80.2}, "the_same_rise_by_the_structures'_B3LYP-D4_kJ_per_mol": 86.1}, "rates": [{"celsius": 25, "barrier_by_ωB97M-V_kJ_per_mol": 86.0, "log10_of_the_rate_per_second_with_1_mol_per_L_of_etchant": {"ωB97M-V": -2.3, "PBE0-D3(BJ)": -1.5, "r²SCAN-D4": -0.6, "LC-ωPBE-D3(BJ)": -2.2, "ωB97M-V in C-PCM": -3.4}, "log10_of_the_dilute_rate_constant_from_the_separate_reactants_by_ωB97M-V_L_per_mol_s": -2.3}, {"celsius": 80, "barrier_by_ωB97M-V_kJ_per_mol": 100.3, "log10_of_the_rate_per_second_with_1_mol_per_L_of_etchant": {"ωB97M-V": -2.0, "PBE0-D3(BJ)": -1.1, "r²SCAN-D4": -0.3, "LC-ωPBE-D3(BJ)": -1.9, "ωB97M-V in C-PCM": -3.0}}], "net_reaction": {"about": "That bond's reaction with the neutral reagent, between separate molecules in the continuum with no explicit water, each at 1 mol/L but for water, which is pure. Against eight measured equilibria, ωB97M-V's net reactions are 28 kJ/mol (109%) too favourable for the four in which HF replaces a borate's OH, and 6 (47%) off on average for the rest.", "smiles": "O + O[Si](O)(O[SiH3])O[SiH3] >> O[SiH3] + O[Si](O)(O)O[SiH3]", "free_energy_at_25_C_kJ_per_mol": {"ωB97M-V": 6.2, "PBE0-D3(BJ)": 7.0, "r²SCAN-D4": 5.2, "LC-ωPBE-D3(BJ)": 8.9, "CCSD(T)": 8.4, "ωB97M-V in C-PCM": 6.6}, "energy_without_thermal_terms_by_ωB97M-V_kJ_per_mol": 19.2}, "other_saddles_or_held_points": {"about": "These are the structures' own B3LYP-D4 energies, with no thermal terms, above the reactants' complex. None is on the paths above.", "list": [{"between": ["intermediate 3", "intermediate 1"], "is_a_saddle": true, "energy_kJ_per_mol": 88.6, "changing_bonds_ang": ["O–H 1.25", "O–H 1.06", "O–H 1.44", "O–H 1.17"]}, {"between": ["the reactants' complex", "intermediate 3"], "is_a_saddle": true, "energy_kJ_per_mol": 91.1, "changing_bonds_ang": ["Si–O 1.88", "O–H 1.41", "O–H 1.21", "O–H 1.21", "O–H 1.07", "O–H 1.04", "O–H 1.49"]}, {"between": ["the products' complex", "intermediate 1"], "is_a_saddle": true, "energy_kJ_per_mol": 95.0, "changing_bonds_ang": ["Si–O 1.90", "O–H 1.11", "O–H 1.14", "O–H 1.29", "O–H 1.32"]}]}, "starts_in_the_search": 8890, "series": ["Si–OSiH₃, with OH or OSiH₃ on the centre, in which what changes is the number of OSiH₃ groups on the centre", "Si(OSiH₃)–OSiH₃, with OH or F on the centre, in which what changes is the number of F groups on the centre", "Si(OSiH₃)(OH)₂–OSiH₃ with each etchant"], "structures_ang": {"the separate cluster": ["O -2.441 0.734 0.450", "Si -0.810 0.674 0.385", "O -0.113 2.071 0.872", "O -0.294 0.429 -1.129", "Si 0.935 0.482 -2.228", "O -0.396 -0.566 1.340", "Si 0.429 -1.984 1.510", "H -2.897 1.464 0.005", "H -0.295 2.407 1.763", "H 0.892 1.777 -2.947", "H 2.237 0.339 -1.533", "H 0.745 -0.633 -3.183", "H 1.373 -1.848 2.644", "H 1.174 -2.278 0.263", "H -0.540 -3.069 1.789"], "the reactants' complex": ["O 0.238 0.810 -0.825", "Si 1.641 0.220 -0.217", "O 1.577 -1.407 -0.073", "O 2.891 0.550 -1.191", "Si 3.537 0.633 -2.704", "O 1.879 0.954 1.202", "Si 1.490 1.323 2.759", "O -0.438 -2.196 1.457", "C -3.076 1.748 2.569", "C -2.279 1.065 1.501", "O -1.484 1.871 0.829", "O -2.341 -0.147 1.280", "O -2.883 -1.430 -1.176", "O 1.067 -2.595 -2.567", "O -0.827 -0.564 -2.765", "H -0.181 0.317 -1.607", "H 1.353 -2.279 -1.681", "H 2.575 1.284 -3.625", "H 4.782 1.430 -2.624", "H 3.843 -0.733 -3.190", "H 1.193 2.771 2.850", "H 0.307 0.540 3.187", "H 2.647 0.994 3.622", "H -0.178 -2.248 2.389", "H 0.845 -1.763 0.510", "H -3.861 1.084 2.948", "H -3.508 2.684 2.185", "H -2.391 2.012 3.392", "H -0.898 1.388 0.160", "H -3.774 -1.150 -1.435", "H -2.700 -0.953 -0.339", "H -0.200 -1.322 -2.827", "H 1.852 -2.508 -3.129", "H -1.612 -0.918 -2.279", "H -1.090 -1.465 1.415"], "saddle 1": ["O -0.693 -0.839 1.975", "Si -0.681 0.294 0.771", "O -0.935 -0.193 -0.776", "O -1.142 1.818 1.143", "Si -0.433 3.292 1.356", "O 1.011 0.499 0.733", "Si 2.198 0.076 1.814", "O -3.777 -2.400 0.057", "C 2.628 1.620 -3.721", "C 1.851 1.100 -2.552", "O 2.175 1.665 -1.400", "O 0.988 0.228 -2.635", "O -2.893 -0.021 0.941", "O 0.120 -3.457 1.306", "O -1.343 -2.976 -1.025", "H -1.548 -1.029 2.387", "H -0.178 -0.062 -1.403", "H 0.626 3.216 2.391", "H 0.159 3.766 0.082", "H -1.491 4.229 1.794", "H 1.859 0.544 3.178", "H 2.397 -1.392 1.825", "H 3.439 0.740 1.354", "H -2.933 -2.746 -0.333", "H -3.978 -2.991 0.799", "H 3.698 1.410 -3.566", "H 2.513 2.713 -3.781", "H 2.285 1.150 -4.650", "H 1.678 1.250 -0.638", "H -3.383 0.680 0.485", "H -3.257 -0.885 0.597", "H -0.078 -2.548 1.619", "H 1.084 -3.474 1.200", "H -0.785 -3.270 -0.268", "H -1.182 -2.009 -1.058"], "intermediate 1": ["O 1.632 -0.975 -0.986", "Si 0.366 -1.436 -0.035", "O 0.123 -0.679 1.445", "O 1.171 -2.796 0.630", "Si 2.601 -3.550 0.416", "O -0.904 -2.306 -0.663", "Si -1.284 -3.906 -0.579", "O -3.275 0.170 -0.141", "C 0.767 4.847 0.196", "C 0.116 3.514 0.418", "O -0.707 3.472 1.436", "O 0.342 2.532 -0.298", "O 1.769 1.413 -2.387", "O -1.753 1.204 2.002", "O -0.639 0.104 -0.778", "H 1.596 -0.146 -1.516", "H 0.503 -1.174 2.186", "H 2.809 -3.965 -0.997", "H 2.609 -4.769 1.264", "H 3.747 -2.693 0.822", "H -0.240 -4.754 -1.205", "H -1.497 -4.345 0.821", "H -2.551 -4.080 -1.331", "H -3.724 -0.680 -0.003", "H -3.858 0.676 -0.729", "H 1.410 4.821 -0.690", "H -0.010 5.618 0.080", "H 1.361 5.110 1.086", "H -1.117 2.536 1.596", "H 2.699 1.679 -2.459", "H 1.384 2.009 -1.710", "H -1.053 0.516 1.868", "H -2.438 0.956 1.347", "H -1.614 0.068 -0.610", "H -0.339 1.008 -0.496"], "saddle 2": ["O 0.036 -1.069 1.136", "Si -0.628 0.392 1.636", "O -0.629 0.866 3.242", "O -1.079 1.436 0.388", "Si -0.765 3.029 0.070", "O -2.199 -0.326 1.730", "Si -3.705 0.166 1.349", "O 1.254 -3.042 -1.787", "C 3.858 -0.303 -1.804", "C 2.917 -0.186 -0.635", "O 2.659 1.002 -0.218", "O 2.397 -1.211 -0.129", "O 1.055 1.197 1.578", "O -1.004 -2.286 -0.829", "O -1.667 -0.052 -1.944", "H 0.973 -1.061 0.811", "H -1.425 0.582 3.714", "H -1.882 3.522 -0.770", "H 0.503 3.192 -0.678", "H -0.709 3.813 1.326", "H -3.971 0.096 -0.112", "H -4.675 -0.728 2.033", "H -3.965 1.562 1.794", "H 1.495 -3.955 -1.566", "H 1.817 -2.468 -1.208", "H 4.288 -1.311 -1.865", "H 3.280 -0.112 -2.724", "H 4.651 0.455 -1.744", "H 1.849 1.066 0.684", "H -1.520 0.520 -1.157", "H 1.534 1.177 2.420", "H -0.658 -1.851 0.046", "H -0.153 -2.654 -1.274", "H -1.315 -1.482 -1.377", "H -2.616 0.023 -2.133"], "intermediate 2": ["O 0.098 -0.346 0.497", "Si -0.885 1.032 0.478", "O -1.606 1.633 -0.916", "O -1.136 1.816 1.940", "Si -0.239 2.684 3.003", "O -2.296 -0.006 0.788", "Si -3.097 -0.214 2.203", "O -2.795 -1.839 -1.128", "C 3.891 0.102 -2.680", "C 2.855 0.365 -1.629", "O 2.422 1.597 -1.574", "O 2.423 -0.521 -0.876", "O 0.575 2.013 0.114", "O -0.562 -2.664 -0.138", "O 1.448 -2.971 -1.739", "H 1.002 -0.274 0.108", "H -2.510 1.308 -1.033", "H 1.016 1.974 3.360", "H -1.055 2.860 4.229", "H 0.104 4.025 2.465", "H -2.196 -0.583 3.326", "H -3.891 0.976 2.602", "H -4.047 -1.340 1.995", "H -2.741 -1.111 -0.450", "H -1.445 -2.521 -0.624", "H 4.327 -0.896 -2.553", "H 3.409 0.169 -3.669", "H 4.673 0.874 -2.641", "H 1.661 1.723 -0.870", "H -3.594 -2.342 -0.911", "H 0.361 2.939 -0.070", "H -0.316 -1.697 0.204", "H 0.172 -2.884 -0.810", "H 2.026 -3.718 -1.517", "H 1.951 -2.164 -1.482"], "saddle 3": ["O 0.236 -0.794 -0.275", "Si -0.585 0.585 0.165", "O -1.647 1.343 -0.899", "O -0.560 1.089 1.758", "Si 0.494 1.808 2.795", "O -2.010 -0.484 0.670", "Si -2.603 -0.580 2.229", "O -3.051 -1.870 -1.014", "C 5.174 -0.116 -0.691", "C 3.688 0.082 -0.639", "O 3.315 1.266 -0.200", "O 2.877 -0.783 -0.979", "O 0.779 1.612 -0.313", "O -0.715 -2.836 -1.794", "O -3.643 0.273 -2.452", "H 1.171 -0.686 -0.570", "H -1.218 2.008 -1.457", "H 1.779 1.069 2.840", "H -0.133 1.787 4.138", "H 0.755 3.214 2.400", "H -3.173 0.702 2.695", "H -3.702 -1.575 2.137", "H -1.594 -1.088 3.184", "H -3.351 -1.194 -1.688", "H -2.269 -2.352 -1.415", "H 5.611 0.616 -1.389", "H 5.607 0.080 0.302", "H 5.418 -1.134 -1.016", "H 2.294 1.372 -0.224", "H -2.532 -1.179 -0.155", "H 0.638 2.567 -0.232", "H -0.476 -3.684 -1.389", "H -0.304 -2.143 -1.216", "H -3.337 0.293 -3.372", "H -2.936 0.730 -1.932"], "intermediate 3": ["O 0.297 -0.828 -0.246", "Si -0.511 0.576 0.097", "O -1.613 1.222 -0.987", "O -0.551 1.129 1.665", "Si 0.453 1.923 2.703", "O -1.970 -0.529 0.685", "Si -2.573 -0.536 2.260", "O -3.039 -2.084 -0.979", "C 5.234 -0.188 -0.557", "C 3.749 0.022 -0.568", "O 3.373 1.237 -0.224", "O 2.941 -0.858 -0.872", "O 0.824 1.587 -0.415", "O -0.583 -2.943 -1.756", "O -3.677 0.123 -2.452", "H 1.243 -0.744 -0.520", "H -1.222 1.861 -1.601", "H 1.754 1.221 2.809", "H -0.215 1.938 4.024", "H 0.683 3.316 2.249", "H -3.152 0.773 2.619", "H -3.652 -1.552 2.217", "H -1.543 -0.962 3.228", "H -3.374 -1.415 -1.625", "H -2.240 -2.491 -1.400", "H 5.701 0.496 -1.283", "H 5.633 0.068 0.437", "H 5.479 -1.226 -0.808", "H 2.358 1.347 -0.281", "H -2.413 -1.189 -0.002", "H 0.671 2.543 -0.410", "H -0.222 -2.185 -1.234", "H -0.332 -2.759 -2.674", "H -4.519 0.525 -2.190", "H -2.992 0.581 -1.908"], "saddle 4": ["O 0.223 -0.742 -0.285", "Si -0.201 0.776 0.156", "O -1.052 1.698 -0.923", "O -0.588 1.030 1.726", "Si 0.139 1.321 3.179", "O -2.264 -0.226 0.296", "Si -3.075 -0.378 1.737", "O -3.146 1.390 -2.735", "C 5.172 -1.406 -0.028", "C 3.791 -0.827 -0.076", "O 3.728 0.445 0.266", "O 2.796 -1.473 -0.410", "O 1.338 1.493 0.055", "O -0.710 -2.171 -2.457", "O -3.238 -1.245 -1.917", "H 1.198 -0.937 -0.331", "H -0.502 2.338 -1.403", "H 0.819 2.638 3.156", "H 1.130 0.258 3.474", "H -0.923 1.321 4.209", "H -4.312 -1.153 1.462", "H -2.261 -1.113 2.732", "H -3.449 0.948 2.279", "H -3.314 -0.366 -2.357", "H -3.911 1.905 -2.439", "H 5.814 -0.866 -0.742", "H 5.599 -1.255 0.976", "H 5.153 -2.473 -0.276", "H 2.788 0.810 0.192", "H -2.458 1.535 -2.046", "H 1.416 2.437 0.261", "H -0.296 -1.787 -3.245", "H -0.352 -1.649 -1.701", "H -2.392 -1.626 -2.254", "H -2.657 -0.651 -0.530"], "the products' complex": ["O 2.891 -0.881 2.124", "Si 1.517 -0.315 1.445", "O 1.714 1.280 1.151", "O 0.209 -0.518 2.381", "Si -0.856 -1.521 3.143", "O -0.594 2.377 0.405", "Si -2.078 1.956 1.014", "O 0.056 1.927 -2.096", "C -3.128 -1.707 -1.895", "C -1.691 -1.355 -1.647", "O -1.027 -0.632 -2.388", "O -1.199 -1.885 -0.542", "O 1.255 -1.197 0.096", "O 2.755 1.790 -1.402", "O 2.838 -0.877 -1.981", "H 3.289 -0.395 2.862", "H 3.418 2.489 -1.511", "H -0.595 -1.474 4.600", "H -2.230 -1.050 2.866", "H -0.687 -2.908 2.649", "H -2.478 0.604 0.557", "H -3.114 2.930 0.582", "H -1.957 1.983 2.488", "H 2.565 1.733 -0.440", "H 0.871 1.775 0.952", "H -3.435 -1.390 -2.898", "H -3.745 -1.191 -1.141", "H -3.284 -2.788 -1.765", "H -0.221 0.995 -2.222", "H -0.247 -1.600 -0.377", "H 1.882 -1.127 -0.688", "H 3.717 -1.269 -1.864", "H 1.033 1.898 -1.986", "H 2.971 0.097 -1.890", "H -0.413 2.247 -0.579"]}, "run_times": ["search by a learned potential (OrbMol-v2) plus a model of solvation (35 atoms): 819 s on 32 vCPUs (AMD EPYC).", "convergence of saddles, with the descents to their ends, by B3LYP-D4 in C-PCM water, in PySCF, 9 runs (35 atoms): 467 to 1,605 s each on 16 vCPUs (AMD EPYC, Intel Xeon).", "relaxation of the lowest candidates by B3LYP-D4 in C-PCM water, in PySCF, 6 runs (35 atoms): 77 to 861 s each on 16 vCPUs (AMD EPYC, Intel Xeon).", "vibrations by B3LYP-D4 in C-PCM water, in PySCF, 9 runs (35 atoms): 1,052 to 2,297 s each on 32 vCPUs (AMD EPYC, Intel Xeon).", "def2-TZVPD single points in PySCF, in four functionals in SMD water, and in ωB97M-V also in C-PCM and a vacuum, 15 runs (35 atoms): 938 to 1,310 s each on 8 vCPUs (AMD EPYC, Intel Xeon).", "search by a learned potential (OrbMol-v2) plus a model of solvation, 3 runs (12 to 20 atoms): 74 to 767 s each on 16 vCPUs (AMD EPYC).", "relaxation of the lowest candidates by B3LYP-D4 in C-PCM water, in PySCF, 5 runs (3 to 20 atoms): 17 to 315 s each on 4 vCPUs (AMD EPYC, Intel Xeon).", "vibrations by B3LYP-D4 in C-PCM water, in PySCF, 2 runs (15 to 20 atoms): 145 to 231 s each on 16 vCPUs (AMD EPYC).", "search by a learned potential (OrbMol-v2) plus a model of solvation, 2 runs (3 to 6 atoms): 10 to 18 s each on 4 vCPUs (AMD EPYC).", "vibrations by B3LYP-D4 in C-PCM water, in PySCF, 3 runs (3 to 12 atoms): 7 to 177 s each on 4 vCPUs (AMD EPYC).", "def2-TZVPD single points in PySCF, in four functionals in SMD water, and in ωB97M-V also in C-PCM and a vacuum, 5 runs (3 to 20 atoms): 18 to 510 s each on 4 vCPUs (AMD EPYC)."]}